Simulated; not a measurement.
{"series": "the passivants of one O vacancy (at O254, a vacancy of O) in a stack of orthorhombic Hf₀.₅Zr₀.₅O₂(100) on amorphous SiO₂, by the passivant", "what_changes": "the passivant", "about": "These values are gathered from the members' own records, and the series may have further members that aren't given here. A pair of members is compared in the methods that have both. The methods disagree on it if two put it in opposite orders, each by more than any stated margin, and it's otherwise too close to tell if one is within that margin. Signs are counted likewise. A percentage is null where the mean size is within the margin. Agreement between methods doesn't show that they're right.", "quantities": [{"quantity": "the binding energy against the free atoms or radicals, in eV, with the Fermi level at mid-gap in orthorhombic Hf₀.₅Zr₀.₅O₂", "methods_and_checks": ["Plane-wave PAW DFT, with waves that fade out about a cutoff of 510 eV and end at 561, the one k-point (¼, ¼, ¼) and 0.01 eV of Gaussian smearing. The meta-GGA r²SCAN and the screened hybrid HSE06 each relaxed all the atoms, at a fixed lattice. The learned potential PET-MAD proposed the forms. Each defect is in its lowest held charge, and a group such as OH is whole unless a note says otherwise. A layer's band edges are calculated apart, in the same functional on a k-mesh, and lined up by the potential at its inner atoms. They are the bulk material's, and lack a thin layer's confinement, though a monolayer's are those of the lone sheet. A crystal's have r²SCAN's shift from spin–orbit coupling, which nothing else has, and a glass's lie in the tails of its bands. Against 10 measured activation energies of H₂'s reaction with dangling bonds and of the H's loss, with zero-point terms, HSE06 was 0.35 eV off on average (16% of their size). That missed our marks, but beat predicting no change between like cases. The others' mean misses were: HISS 0.36 eV (17%), r²SCAN 0.39 eV (18%). At the Si and Ge of a channel, its barriers counted from H₂ in the gas were on average 0.33 eV too low (21%), and its energies to free an H atom 0.48 eV too high (18%). Some of the measured barriers count from H₂ dissolved in the oxide, which could move that first error by 0.1 eV (6%) either way. Those are all in Si, SiGe, SiC or SiO₂, and no other material's, passivant's or step's energy was checked. r²SCAN's anharmonic X–H stretches were on average 2.6% from 12 measured ones, some of them on free surfaces. That failed our check, as it did no better between like cases than predicting no change. Against 10 measured levels of dangling bonds at Si and SiC under SiO₂, HSE06 was 0.58 eV off on average (28% of the gap). That failed our check, as it did no better between like cases than predicting no change. On Si its +1/0 levels were on average 0.31 eV too low (28%), and its 0/−1 levels 0.13 eV too high (12%). On SiC those of a C adatom over a second-layer C, which may not be the measured centre, were 2.01 eV too high (62%). Against 46 measured levels of main-group defects in bulk crystals, placed in the middle of such stacks' channels, HSE06 gave a value for 43, and was 0.13 eV off on average (7% of the gap). That missed our marks, but beat predicting no change between like cases. Against 24 measured levels of transition metals placed likewise, HSE06 was 0.18 eV off on average (13% of the gap). That passed our check. Against 9 measured levels in insulators, which are less surely assigned, HSE06 gave a value for 7, and was 0.54 eV off on average (8% of the insulator's calculated gap), mostly too low. That missed our marks, but beat predicting no change between like cases. Against 36 measured valence offsets at insulators, HSE06 was 0.73 eV off on average (36% of their size), mostly too low. That missed our marks, but beat predicting no change between like cases. HSE06's isotropic hyperfine couplings were a median of 22% from 9 measured ones. That missed our marks, but beat predicting no change between like cases."], "members": [{"member": "2 F", "note": "Bare: In HSE06's charge +2 every held start rebonded, so that the defect left the site at which it was made, or spread into the glass. A level to a charge that stayed includes that rearrangement, which needn't be undone when the carrier returns. Bare: In r²SCAN charge +2 lies 0.37 eV lower, by its relaxation alone, once the defect has moved to a site nearby, which isn't counted here. Bare: In charge +2 the atoms ended in different forms in HSE06 and r²SCAN, so part of their difference is one of structure.", "HSE06": 8.96, "HISS": 9.3, "r²SCAN": 9.43}, {"member": "2 H", "note": "At mid-gap HSE06 has the charge 0 when bare, and +2 with the passivant. In HSE06's charge +4 the passivant has left the vacancy's neighbours, and bonds only to O214 and O135. The vacancy has itself moved or spread, so that charge's energies and levels include a rearrangement, which the bare defect's may lack. In HSE06's charge +2 the passivant has left the vacancy's neighbours, and bonds only to O135 and O225. That charge's energies and levels are those of the open vacancy with the passivant beside it. In HSE06's charge 0 the added atoms are a molecule, H₂, with no bond to the stack. So they don't passivate it, and their binding energy is that molecule's own bond, less the cost of its place there. In HSE06's charge −1 the added atoms are a molecule, H₂, with no bond to the stack. So they don't passivate it, and their binding energy is that molecule's own bond, less the cost of its place there. Bare: In HSE06's charge +2 every held start rebonded, so that the defect left the site at which it was made, or spread into the glass. A level to a charge that stayed includes that rearrangement, which needn't be undone when the carrier returns. Bare: In r²SCAN charge +2 lies 0.37 eV lower, by its relaxation alone, once the defect has moved to a site nearby, which isn't counted here. Bare: In charge +2 the atoms ended in different forms in HSE06 and r²SCAN, so part of their difference is one of structure. With the passivant: In HSE06's charge +4 every held start rebonded, so that the defect left the site at which it was made, or spread into the glass. A level to a charge that stayed includes that rearrangement, which needn't be undone when the carrier returns. With the passivant: In charge +1 and −2 the atoms ended in different forms in HSE06 and r²SCAN, so part of their difference is one of structure.", "HSE06": 6.07, "HISS": 6.56, "r²SCAN": 5.68}, {"member": "F", "note": "At mid-gap HSE06 has the charge 0 when bare, and +1 with the passivant. Bare: In HSE06's charge +2 every held start rebonded, so that the defect left the site at which it was made, or spread into the glass. A level to a charge that stayed includes that rearrangement, which needn't be undone when the carrier returns. Bare: In r²SCAN charge +2 lies 0.37 eV lower, by its relaxation alone, once the defect has moved to a site nearby, which isn't counted here. Bare: In charge +2 the atoms ended in different forms in HSE06 and r²SCAN, so part of their difference is one of structure.", "HSE06": 4.66, "HISS": 5.02, "r²SCAN": 4.61}, {"member": "H", "note": "At mid-gap HSE06 has the charge 0 when bare, and +1 with the passivant. In HSE06's charge +3 the passivant has left the vacancy's neighbours, and bonds only to O214. That charge's energies and levels are those of the open vacancy with the passivant beside it. In HSE06's charge +1 the passivant has left the vacancy's neighbours, and bonds only to O135. That charge's energies and levels are those of the open vacancy with the passivant beside it. Bare: In HSE06's charge +2 every held start rebonded, so that the defect left the site at which it was made, or spread into the glass. A level to a charge that stayed includes that rearrangement, which needn't be undone when the carrier returns. Bare: In r²SCAN charge +2 lies 0.37 eV lower, by its relaxation alone, once the defect has moved to a site nearby, which isn't counted here. Bare: In charge +2 the atoms ended in different forms in HSE06 and r²SCAN, so part of their difference is one of structure. With the passivant: In r²SCAN charge +3 lies 0.47 eV lower, by its relaxation alone, once the defect has moved to a site nearby, which isn't counted here.", "HSE06": 3.48, "HISS": 3.74, "r²SCAN": 3.29}], "agreement": {"margin": 0.05, "all methods": {"on_each_member's_sign": {"agree": 4, "disagree": 0}, "on_each_pair's_order": {"agree": 6, "disagree": 0}}, "HISS against HSE06": {"on_each_member's_sign": {"agree": 4, "disagree": 0}, "on_each_pair's_order": {"agree": 6, "disagree": 0}, "mean_difference": 0.362, "mean_absolute_difference_as_percent_of_the_mean_size": 6.3, "mean_absolute_difference_in_changes_between_members_as_percent_of_their_mean_size": 4.0}, "r²SCAN against HSE06": {"on_each_member's_sign": {"agree": 4, "disagree": 0}, "on_each_pair's_order": {"agree": 6, "disagree": 0}, "mean_difference": -0.04, "mean_absolute_difference_as_percent_of_the_mean_size": 4.7, "mean_absolute_difference_in_changes_between_members_as_percent_of_their_mean_size": 15.2}}}, {"quantity": "the energy that passivation takes up, in eV, with atoms exchanged with their elements and the Fermi level at mid-gap in orthorhombic Hf₀.₅Zr₀.₅O₂", "methods_and_checks": ["Plane-wave PAW DFT, with waves that fade out about a cutoff of 510 eV and end at 561, the one k-point (¼, ¼, ¼) and 0.01 eV of Gaussian smearing. The meta-GGA r²SCAN and the screened hybrid HSE06 each relaxed all the atoms, at a fixed lattice. The learned potential PET-MAD proposed the forms. Each defect is in its lowest held charge, and a group such as OH is whole unless a note says otherwise. A layer's band edges are calculated apart, in the same functional on a k-mesh, and lined up by the potential at its inner atoms. They are the bulk material's, and lack a thin layer's confinement, though a monolayer's are those of the lone sheet. A crystal's have r²SCAN's shift from spin–orbit coupling, which nothing else has, and a glass's lie in the tails of its bands. Against 10 measured activation energies of H₂'s reaction with dangling bonds and of the H's loss, with zero-point terms, HSE06 was 0.35 eV off on average (16% of their size). That missed our marks, but beat predicting no change between like cases. The others' mean misses were: HISS 0.36 eV (17%), r²SCAN 0.39 eV (18%). At the Si and Ge of a channel, its barriers counted from H₂ in the gas were on average 0.33 eV too low (21%), and its energies to free an H atom 0.48 eV too high (18%). Some of the measured barriers count from H₂ dissolved in the oxide, which could move that first error by 0.1 eV (6%) either way. Those are all in Si, SiGe, SiC or SiO₂, and no other material's, passivant's or step's energy was checked. r²SCAN's anharmonic X–H stretches were on average 2.6% from 12 measured ones, some of them on free surfaces. That failed our check, as it did no better between like cases than predicting no change. Against 10 measured levels of dangling bonds at Si and SiC under SiO₂, HSE06 was 0.58 eV off on average (28% of the gap). That failed our check, as it did no better between like cases than predicting no change. On Si its +1/0 levels were on average 0.31 eV too low (28%), and its 0/−1 levels 0.13 eV too high (12%). On SiC those of a C adatom over a second-layer C, which may not be the measured centre, were 2.01 eV too high (62%). Against 46 measured levels of main-group defects in bulk crystals, placed in the middle of such stacks' channels, HSE06 gave a value for 43, and was 0.13 eV off on average (7% of the gap). That missed our marks, but beat predicting no change between like cases. Against 24 measured levels of transition metals placed likewise, HSE06 was 0.18 eV off on average (13% of the gap). That passed our check. Against 9 measured levels in insulators, which are less surely assigned, HSE06 gave a value for 7, and was 0.54 eV off on average (8% of the insulator's calculated gap), mostly too low. That missed our marks, but beat predicting no change between like cases. Against 36 measured valence offsets at insulators, HSE06 was 0.73 eV off on average (36% of their size), mostly too low. That missed our marks, but beat predicting no change between like cases. HSE06's isotropic hyperfine couplings were a median of 22% from 9 measured ones. That missed our marks, but beat predicting no change between like cases."], "members": [{"member": "2 F", "note": "Bare: In HSE06's charge +2 every held start rebonded, so that the defect left the site at which it was made, or spread into the glass. A level to a charge that stayed includes that rearrangement, which needn't be undone when the carrier returns. Bare: In r²SCAN charge +2 lies 0.37 eV lower, by its relaxation alone, once the defect has moved to a site nearby, which isn't counted here. Bare: In charge +2 the atoms ended in different forms in HSE06 and r²SCAN, so part of their difference is one of structure.", "HSE06": -7.4, "HISS": -8.0, "r²SCAN": -7.72}, {"member": "2 H", "note": "At mid-gap HSE06 has the charge 0 when bare, and +2 with the passivant. In HSE06's charge +4 the passivant has left the vacancy's neighbours, and bonds only to O214 and O135. The vacancy has itself moved or spread, so that charge's energies and levels include a rearrangement, which the bare defect's may lack. In HSE06's charge +2 the passivant has left the vacancy's neighbours, and bonds only to O135 and O225. That charge's energies and levels are those of the open vacancy with the passivant beside it. In HSE06's charge 0 the added atoms are a molecule, H₂, with no bond to the stack. So they don't passivate it, and their binding energy is that molecule's own bond, less the cost of its place there. In HSE06's charge −1 the added atoms are a molecule, H₂, with no bond to the stack. So they don't passivate it, and their binding energy is that molecule's own bond, less the cost of its place there. Bare: In HSE06's charge +2 every held start rebonded, so that the defect left the site at which it was made, or spread into the glass. A level to a charge that stayed includes that rearrangement, which needn't be undone when the carrier returns. Bare: In r²SCAN charge +2 lies 0.37 eV lower, by its relaxation alone, once the defect has moved to a site nearby, which isn't counted here. Bare: In charge +2 the atoms ended in different forms in HSE06 and r²SCAN, so part of their difference is one of structure. With the passivant: In HSE06's charge +4 every held start rebonded, so that the defect left the site at which it was made, or spread into the glass. A level to a charge that stayed includes that rearrangement, which needn't be undone when the carrier returns. With the passivant: In charge +1 and −2 the atoms ended in different forms in HSE06 and r²SCAN, so part of their difference is one of structure.", "HSE06": -1.54, "HISS": -2.03, "r²SCAN": -1.01}, {"member": "F", "note": "At mid-gap HSE06 has the charge 0 when bare, and +1 with the passivant. Bare: In HSE06's charge +2 every held start rebonded, so that the defect left the site at which it was made, or spread into the glass. A level to a charge that stayed includes that rearrangement, which needn't be undone when the carrier returns. Bare: In r²SCAN charge +2 lies 0.37 eV lower, by its relaxation alone, once the defect has moved to a site nearby, which isn't counted here. Bare: In charge +2 the atoms ended in different forms in HSE06 and r²SCAN, so part of their difference is one of structure.", "HSE06": -3.89, "HISS": -4.37, "r²SCAN": -3.75}, {"member": "H", "note": "At mid-gap HSE06 has the charge 0 when bare, and +1 with the passivant. In HSE06's charge +3 the passivant has left the vacancy's neighbours, and bonds only to O214. That charge's energies and levels are those of the open vacancy with the passivant beside it. In HSE06's charge +1 the passivant has left the vacancy's neighbours, and bonds only to O135. That charge's energies and levels are those of the open vacancy with the passivant beside it. Bare: In HSE06's charge +2 every held start rebonded, so that the defect left the site at which it was made, or spread into the glass. A level to a charge that stayed includes that rearrangement, which needn't be undone when the carrier returns. Bare: In r²SCAN charge +2 lies 0.37 eV lower, by its relaxation alone, once the defect has moved to a site nearby, which isn't counted here. Bare: In charge +2 the atoms ended in different forms in HSE06 and r²SCAN, so part of their difference is one of structure. With the passivant: In r²SCAN charge +3 lies 0.47 eV lower, by its relaxation alone, once the defect has moved to a site nearby, which isn't counted here.", "HSE06": -1.22, "HISS": -1.48, "r²SCAN": -0.95}], "agreement": {"margin": 0.05, "all methods": {"on_each_member's_sign": {"agree": 4, "disagree": 0}, "on_each_pair's_order": {"agree": 6, "disagree": 0}}, "HISS against HSE06": {"on_each_member's_sign": {"agree": 4, "disagree": 0}, "on_each_pair's_order": {"agree": 6, "disagree": 0}, "mean_difference": -0.457, "mean_absolute_difference_as_percent_of_the_mean_size": 13.0, "mean_absolute_difference_in_changes_between_members_as_percent_of_their_mean_size": 4.9}, "r²SCAN against HSE06": {"on_each_member's_sign": {"agree": 4, "disagree": 0}, "on_each_pair's_order": {"agree": 6, "disagree": 0}, "mean_difference": 0.155, "mean_absolute_difference_as_percent_of_the_mean_size": 9.0, "mean_absolute_difference_in_changes_between_members_as_percent_of_their_mean_size": 12.8}}}, {"quantity": "the level +1/0 with the passivant, in eV over the valence edge of orthorhombic Hf₀.₅Zr₀.₅O₂"}, {"quantity": "the level 0/−1 with the passivant, in eV over the valence edge of orthorhombic Hf₀.₅Zr₀.₅O₂"}, {"quantity": "the level +1/−1 with the passivant, in eV over the valence edge of orthorhombic Hf₀.₅Zr₀.₅O₂"}]}